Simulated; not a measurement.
{"formula": "Mg2Pd2Au", "space_group": "Cmc2_1", "property": "Mössbauer parameters", "of": {"nucleus": "197Au"}, "method": {"name": "r²SCAN", "program": "dft", "known_error": "Those of linear gold(I) were 11 to 38% too small, and those of square-planar gold(III) up to 1.9 mm/s off, most of all where the measured one is near zero."}, "notes": ["Spin–orbit coupling is left out, which can move the gradients at and beside Au. In our tests it moved some heavy elements' by next to nothing, and Bi's in Bi₂Se₃ by over half.", "The line was fitted to shifts from −1.47 to +2.45 mm/s, so one outside that range may be further off."], "structure": {"cell": {"a": 4.269, "b": 13.875, "c": 5.501}, "sites": [["Mg", "4a", 0, 0.0832, 0], ["Mg", "4a", 0, 0.2968, 0.2034], ["Pd", "4a", 0, 0.3137, 0.6907], ["Pd", "4a", 0, 0.4895, 0.266], ["Au", "4a", 0, 0.1144, 0.491]], "relaxed_in": "r²SCAN", "starting_structure": "a calculated one from the Alexandria database"}, "values": {"sites": {"Au": {"isomer_shift_mm_per_s": null, "quadrupole_splitting_mm_per_s": 0.9, "Vzz_1e21_V_per_m2": 8.41, "asymmetry": 0.19, "Vzz_axis": "towards a neighbouring Mg"}}}, "ground_state": {"method": "r²SCAN", "program": "dft", "energy_above_hull_meV_per_atom": 58, "magnetic_order": "none"}, "notes_on_the_results": {"notes": ["The parameters are for atoms at rest. Velocities are for the γ ray of 77.3 keV. The splitting has the sign of eQVzz, for the ground level's tabulated quadrupole moment Q of +547 mb (Stone, IAEA, INDC(NDS)-0833, 2021).", "At Au the isomer shift comes out as +3.08 mm/s.", "By Löwdin's projections in the DFT code, Au's d orbitals hold 9.79 electrons, and dxy + dx²−y² − (dxz + dyz)/2 − dz² is 0.00, with z along the axis of Vzz. These counts move charge from anions to cations, so they compare only between sites with like neighbours, and to about 0.03 electron. A positive imbalance makes Vzz more positive, but uneven p orbitals, which aren't counted, often outweigh it.", "The isomer shift is against a source in Pt, from the density at the nucleus by a straight line that is fitted to the measured shifts of 12 sites. It misses those by nearly a fifth of their range, so the shift isn't given as a value."]}, "run_times": {"this_property": ["r²SCAN single point with electric field gradients (10 atoms, 2,700 k-points): 67 s on 16 vCPUs (Intel Xeon).", "r²SCAN single point with electric field gradients on a coarser k-mesh as a check (10 atoms, 1,200 k-points): 75 s on 4 vCPUs (Intel Xeon).", "r²SCAN single point (10 atoms, 576 k-points): 54 s on 4 vCPUs (Intel Xeon).", "Together these used 26 vCPU-minutes."]}}